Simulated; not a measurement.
{"formula": "Y2Cu3Si", "space_group": "Pmm2", "property": "relaxed structure and formation energy", "method": {"name": "r²SCAN", "program": "dft", "known_error": "On alloys and other crystals with few anions or none in our tests, it missed measured formation enthalpies by 0.05 eV per atom and volumes by 1.5% on average. Its competing phases and elements may have used any of our builds. Put on one zero, their energies agreed within 0.13 meV per atom in nine of ten, but about one magnetic run in fifty ended in another state."}, "notes": ["A learned potential took the relaxation's first steps, and DFT finished it. No distortion of lower symmetry was looked for, except any that an order of spins or orbitals brings, so the crystal may be unstable against one.", "The hull is built from a list of measured and predicted phases of these elements, in the same method. Most of those were relaxed by a learned potential and then loosely by DFT, which in a few left the potential's cell as it was.", "In our tests the cohesive energies of 22 transition metals missed by 0.4 eV per atom on average, and a compound carries its elements' errors in proportion.", "The states at the Fermi level are averaged over about 0.1 eV.", "A label such as Y1 counts that element's sites, in the structure's order.", "The formation energy is relative to hcp Y (ferromagnetic in r²SCAN, unlike the real metal; the moments lower that metal by about 40 meV per Y atom), fcc Cu and diamond Si.", "Our list of phases has no other structure of this formula, so none was compared.", "The relaxed crystal is itself among the listed phases, one from the Materials Project."], "structure": {"cell": {"a": 3.674, "b": 4.103, "c": 7.313}, "sites": [["Y", "1a", 0, 0, 0], ["Y", "1b", 0, 0.5, 0.4968], ["Cu", "1c", 0.5, 0, 0.3355], ["Cu", "1c", 0.5, 0, 0.6717], ["Cu", "1d", 0.5, 0.5, 0.1556], ["Si", "1d", 0.5, 0.5, 0.8283]], "relaxed_in": "r²SCAN", "before_relaxation": {"source": "a calculated one from the Materials Project", "space_group": "Pmm2", "cell": {"a": 3.652, "b": 4.16, "c": 7.382}, "sites": [["Y", "1a", 0, 0, 0], ["Y", "1b", 0, 0.5, 0.4972], ["Cu", "1c", 0.5, 0, 0.3369], ["Cu", "1c", 0.5, 0, 0.6736], ["Cu", "1d", 0.5, 0.5, 0.1572], ["Si", "1d", 0.5, 0.5, 0.83]]}}, "values": {"formation_energy_eV_per_atom": -0.443, "energy_above_hull_meV_per_atom": 47, "cohesive_energy_eV_per_atom": 4.54, "band_gap_eV": 0.0, "states_at_fermi_level_per_eV_per_atom": 0.58, "unenhanced_sommerfeld_coefficient_mJ_per_K2_per_mol_of_atoms": 1.36, "density_g_per_cm3": 5.97, "volume_Å3_per_atom": 18.37, "magnetic_order": "none", "dimensions_of_bonding": 3, "is_polar": true, "nearest_neighbours_Å": {"Cu–Si": 2.35, "Cu–Cu": 2.44, "Y–Cu": 2.98}, "neighbours": {"Y1": "8 Cu (4 at 2.98, 2 at 3.02 and 2 at 3.06 Å), 4 Si at 3.03 Å and 2 Y at 3.67 Å", "Y2": "10 Cu (4 at 3.00, 4 at 3.04 and 2 at 3.10 Å), 2 Si at 3.04 Å and 2 Y at 3.67 Å", "Cu1": "3 Cu (2 at 2.44 and 1 at 2.46 Å) and 6 Y (4 at 3.00 and 2 at 3.06 Å)", "Cu2": "2 Si at 2.35 Å, 1 Cu at 2.46 Å and 6 Y (2 at 3.02 and 4 at 3.04 Å)", "Cu3": "1 Si at 2.39 Å, 2 Cu at 2.44 Å and 6 Y (4 at 2.98 and 2 at 3.10 Å)", "Si": "3 Cu (2 at 2.35 and 1 at 2.39 Å) and 6 Y (4 at 3.03 and 2 at 3.04 Å)"}, "shortest_distances_of_other_pairs_Å": {"Si–Si": 3.67}, "lowest_mixture_of_other_formulas": [{"formula": "YCu2", "space_group": "Imma", "share_of_atoms": 0.5, "formation_energy_eV_per_atom": -0.244, "structure_is_from": "the Materials Project"}, {"formula": "YCuSi", "space_group": "P6_3/mmc", "share_of_atoms": 0.5, "formation_energy_eV_per_atom": -0.736, "structure_is_from": "the Materials Project"}], "energy_above_that_mixture_meV_per_atom": 47}, "notes_on_the_results": {"notes": ["No lower state came from starting with parallel or opposed spins."]}, "run_times": {"relaxation_and_ground_state": ["The learned potential PET-MAD, first guess at the structure, which DFT may not use (6 atoms): 10 s on 4 vCPUs (AMD EPYC).", "r²SCAN single point, 12 runs: from 6 s (6 atoms, 280 k-points, light settings) to 44 s (12 atoms, 160 k-points, spin-polarised, light settings) on 4 vCPUs, summing to 4.6 min.", "r²SCAN relaxation (6 atoms, 336 k-points, 5 steps): 15 s on 4 vCPUs (AMD EPYC 9R45).", "r²SCAN single point with band energies (6 atoms, 392 k-points, bands at 342 k-points): 21 s on 4 vCPUs (AMD EPYC 9R45).", "Together these used 21 vCPU-minutes."]}}